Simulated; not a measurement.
{"formula": "Mg2RuSi2", "space_group": "C2/m", "property": "relaxed structure and formation energy", "method": {"name": "r²SCAN", "program": "dft", "known_error": "On alloys and other crystals with few anions or none in our tests, it missed measured formation enthalpies by 0.05 eV per atom and volumes by 1.5% on average. Its competing phases and elements may have used any of our builds. Put on one zero, their energies agreed within 0.13 meV per atom in nine of ten, but about one magnetic run in fifty ended in another state."}, "notes": ["A learned potential took the relaxation's first steps, and DFT finished it. No distortion of lower symmetry was looked for, except any that an order of spins or orbitals brings, so the crystal may be unstable against one.", "The hull is built from a list of measured and predicted phases of these elements, in the same method. Most of those were relaxed by a learned potential and then loosely by DFT, which in a few left the potential's cell as it was.", "In our tests the cohesive energies of 22 transition metals missed by 0.4 eV per atom on average, and a compound carries its elements' errors in proportion.", "The states at the Fermi level are averaged over about 0.1 eV.", "A label such as Mg1 counts that element's sites, in the structure's order.", "The formation energy is relative to hcp Mg, hcp Ru and diamond Si.", "Our list of phases has no other structure of this formula, so none was compared."], "values": {"formation_energy_eV_per_atom": -0.373, "energy_above_hull_meV_per_atom": 30, "cohesive_energy_eV_per_atom": 4.18, "band_gap_eV": 0.0, "states_at_fermi_level_per_eV_per_atom": 0.36, "unenhanced_sommerfeld_coefficient_mJ_per_K2_per_mol_of_atoms": 0.85, "density_g_per_cm3": 4.07, "volume_Å3_per_atom": 16.81, "magnetic_order": "none", "dimensions_of_bonding": 3, "is_polar": false, "nearest_neighbours_Å": {"Ru–Si": 2.34, "Si–Si": 2.35, "Mg–Si": 2.77}, "neighbours": {"Mg1": "7 Si at 2.81 to 3.25 Å, 4 Ru (1 at 2.87, 2 at 2.93 and 1 at 2.95 Å) and 3 Mg (2 at 3.33 and 1 at 3.36 Å)", "Mg2": "6 Si at 2.77 to 2.94 Å, 2 Ru at 3.10 Å and 6 Mg (2 at 3.33, 1 at 3.40 and 3 at 3.46 Å)", "Ru": "4 Si (2 at 2.34 and 2 at 2.37 Å), 6 Mg at 2.87 to 3.10 Å and 2 Ru at 3.08 Å", "Si1": "3 Ru (2 at 2.34 and 1 at 2.37 Å), 1 Si at 2.42 Å and 5 Mg (1 at 2.77, 2 at 2.88 and 2 at 2.90 Å) [1 more Mg at 3.25 Å]", "Si2": "1 Si at 2.35 Å, 1 Ru at 2.37 Å (Si–Si–Ru 123°) and 7 Mg at 2.81 to 2.94 Å"}, "lowest_mixture_of_other_formulas": [{"formula": "Mg2Si", "space_group": "Fm-3m", "share_of_atoms": 0.45, "formation_energy_eV_per_atom": -0.204, "structure_is_from": "the Materials Project"}, {"formula": "MgRuSi", "space_group": "Pnma", "share_of_atoms": 0.3, "formation_energy_eV_per_atom": -0.518, "structure_is_from": "OQMD"}, {"formula": "Ru2Si3", "space_group": "Pbcn", "share_of_atoms": 0.25, "formation_energy_eV_per_atom": -0.623, "structure_is_from": "the Materials Project"}], "energy_above_that_mixture_meV_per_atom": 30}, "structure": {"cell": {"a": 9.853, "b": 4.043, "c": 9.606, "beta": 118.5}, "sites": [["Mg", "4i", 0.0081, 0, 0.1786], ["Mg", "4i", 0.1957, 0, 0.6112], ["Ru", "4i", 0.2745, 0, 0.1307], ["Si", "4i", 0.3607, 0, 0.9392], ["Si", "4i", 0.4975, 0, 0.6208]], "relaxed_in": "r²SCAN", "before_relaxation": {"source": "a calculated one from the Alexandria database", "space_group": "C2/m", "cell": {"a": 9.928, "b": 4.058, "c": 9.621, "beta": 118.36}, "sites": [["Mg", "4i", 0.0085, 0, 0.1791], ["Mg", "4i", 0.1963, 0, 0.6099], ["Ru", "4i", 0.2749, 0, 0.132], ["Si", "4i", 0.3616, 0, 0.9392], ["Si", "4i", 0.4961, 0, 0.6204]]}}, "notes_on_the_results": {"notes": ["The relaxed crystal is itself among the listed phases, one from Alexandria.", "No lower state came from starting with parallel or opposed spins."]}, "run_times": {"relaxation_and_ground_state": ["The learned potential PET-MAD, first guess at the structure, which DFT may not use (10 atoms): 15 s on 4 vCPUs (Intel Xeon).", "r²SCAN single point, 4 runs (10 atoms): from 9 s to 16 s (both of those: 240 k-points, light settings) on 4 vCPUs (AMD EPYC), summing to 51 s.", "r²SCAN single point, 8 runs: from 8 s (10 atoms, 540 k-points) to 15 s (20 atoms, 120 k-points, spin-polarised, light settings) on 16 vCPUs (AMD EPYC), summing to 82 s.", "r²SCAN relaxation (10 atoms, 240 k-points, 5 steps): 9 s on 16 vCPUs (AMD EPYC).", "r²SCAN single point with band energies (10 atoms, 288 k-points, bands at 346 k-points): 12 s on 16 vCPUs (AMD EPYC).", "Together these used 32 vCPU-minutes."]}}